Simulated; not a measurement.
{"formula": "KCoZnH6", "space_group": "P312", "property": "spin–orbit splittings at the band edges", "method": {"name": "r²SCAN with spin–orbit coupling", "program": "dft", "known_error": "In our tests on 11 semiconductors with no atom heavier than tellurium, r²SCAN's split-off energies were typically 5% under the measured ones (in Carrier and Wei, arXiv:cond-mat/0403409), while its gaps are usually too narrow, and its spin splittings have had only one test against measurement (Sakano et al., arXiv:1205.3005)."}, "notes": ["The bands, and so the gap, were made self-consistent with spin–orbit coupling, with no atom moved.", "Coordinates of k are in the reciprocal axes of the conventional cell.", "The remaining notes are on the crystal's structure and ground state.", "The gap in r²SCAN is typically 20 to 30% too narrow, by our tests."], "structure": {"cell": {"a": 4.441, "c": 5.615}, "sites": [["K", "1a", 0, 0, 0], ["Co", "1d", "1/3", "2/3", 0.5], ["Zn", "1f", "2/3", "1/3", 0.5], ["H", "6l", 0.0515, 0.4004, 0.3339]], "relaxed_in": "r²SCAN", "starting_structure": "a calculated one from the Alexandria database"}, "values": {"r²SCAN_gap_without_the_coupling_eV": 2.05, "r²SCAN_gap_with_the_coupling_eV": 2.02, "valence_top_at": "near k = (0, 0, 0.33)", "conduction_bottom_at": "near k = (0.33, 0.33, 0.42)", "valence_spin_splitting_meV": 38, "conduction_spin_splitting_meV": 16}, "ground_state": {"method": "r²SCAN", "program": "dft", "energy_above_hull_meV_per_atom": 0, "magnetic_order": "none"}, "notes_on_the_results": {"notes": ["Without the coupling, neither edge is a threefold level that lies clear of the other bands, so no split-off energy is given.", "Spins at the valence edge: the band's two branches lie 38 meV apart. The edge lies 0.187 Å⁻¹ from A, where time reversal makes them meet, and 30 meV higher than the band there. The mean of the two branches is higher at the edge too, and without the coupling the edge already lies 0.20 Å⁻¹ from A. So it has been moved by something besides the splitting, and no linear coefficient describes it. Close to A the band's branches part by 2αk, with α of 0.25 eV Å along [0 0 1] and 0.10 across it, which doesn't count as the edge's.", "Spins at the conduction edge: the band's two branches lie 16 meV apart, with their spins along [0 0 1]. The edge is a valley away from the k-points at which time reversal makes them meet, so it has no linear coefficient."]}, "run_times": {"this_property": ["r²SCAN+SOC single point with band energies (9 atoms, 100 k-points, with a search for the band edges over many further k-points): 18 s on 16 vCPUs (Intel Xeon)."]}}